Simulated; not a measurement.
{"formula": "Sr2NiIrO6", "space_group": "P2_1/c", "property": "band gap and magnetic moments under pressure", "method": {"name": "r²SCAN+U (U = 2.4 eV on Ni), from cells of slightly less and more volume with the shape and atoms relaxed, at 0 K", "program": "dft", "known_error": "In our tests of r²SCAN on nine mostly stiff crystals without moments, the gap's dE/d ln V was on average 1.0 eV from the measured one and its dE/dP 7 meV per GPa, though a soft crystal's error per GPa can be many times that, and those tests say nothing of a magnet's slopes."}, "notes": ["The slopes leave out spin–orbit coupling, which can change them.", "The remaining notes are on the crystal's structure and ground state.", "With spin–orbit coupling a gap in r²SCAN+U is usually too narrow, so it needn't be nearer the real one than the gap without.", "The magnetic orders were compared without spin–orbit coupling, which is strong on Ir, and can change which is lowest.", "r²SCAN+U can choose the wrong magnetic order, or give one to a crystal that really has none."], "caution": "Some of these results are doubtful; see the notes after them.", "values": {"gap_slope_with_pressure_meV_per_GPa": -2.5, "gap_slope_with_log_volume_eV": 0.38, "least_direct_gap_slope_with_log_volume_eV": 0.35, "log_moment_slope_with_log_volume": 0.15, "hydrostatic_bulk_modulus_GPa": 150}, "structure": {"cell": {"a": 5.58, "b": 5.548, "c": 9.641, "beta": 125.27}, "sites": [["Sr", "4e", 0.2525, 0.019, 0.7497], ["Ni", "2a", 0, 0, 0], ["Ir", "2d", 0.5, 0, 0.5], ["O", "4e", 0.2084, 0.0036, 0.2575], ["O", "4e", 0.2591, 0.7177, 0.0263], ["O", "4e", 0.3098, 0.2307, 0.0257]], "relaxed_in": "r²SCAN+U (U = 2.4 eV on Ni)", "starting_structure": "a calculated one from the Alexandria database"}, "ground_state": {"method": "r²SCAN+U", "program": "dft", "energy_above_hull_meV_per_atom": 0, "band_gap_eV": 0.87, "band_gap_with_spin_orbit_eV": 0.69, "magnetic_order": "antiferromagnetic"}, "notes_on_the_results": {"notes": ["With 2% less and more volume (steps of 0.02 in ln V), and the shape and atoms relaxed, in the same magnetic order, the pressure changes by +3.16 and −2.86 GPa, which is a bulk modulus of 150 GPa. Each 1% of volume changes a by 0.30%, b by 0.37% and c by 0.31%, and the angles too.", "The r²SCAN+U gap changes by −8 meV when squeezed and by +7 meV when stretched, so dE/d ln V is 0.38 eV and dE/dP is −2.5 meV per GPa.", "The least direct gap changes by −7 meV when squeezed and by +7 meV when stretched, so its dE/d ln V is 0.35 eV and its dE/dP is −2.3 meV per GPa.", "The integral of the spin density's size, which is 0.48 μB per atom, changes by −0.31% when squeezed and by +0.29% when stretched, so d ln m/d ln V is 0.15.", "A slope of under 1 eV in the volume is within the method's error, so even its sign is unsure.", "The remaining notes are on the crystal's structure and ground state.", "In its magnetic order, a distortion shifts atoms by up to 0.02 Å, which is averaged out in the structure that is given.", "The ground state's band edges weren't searched for again with spin–orbit coupling, so its gap with that may be too wide.", "The crystal has moments on Ir, which has no U, and in our tests on such compounds the gap in r²SCAN+U was typically a third of HSE06's."]}, "run_times": {"this_property": ["r²SCAN+U relaxation in a fixed cell, 9 runs (40 atoms, 90 k-points, spin-polarised): from 1.7 min (2 steps) to 3.7 min (6 steps) on 16 vCPUs (AMD EPYC), summing to 23 min.", "r²SCAN+U single point with band energies, 3 runs (40 atoms, 90 k-points, spin-polarised): from 2.8 min to 4.3 min (both of those: bands at 73 k-points) on 16 vCPUs (AMD EPYC), summing to 11 min.", "Together these used 9.1 vCPU-hours."]}}